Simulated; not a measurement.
{"formula": "Hf2N", "space_group": "P-3m1", "property": "phonon-limited electrical resistivity", "method": {"name": "Harmonic phonons and their coupling to the electrons by linear response in PBEsol, with spin–orbit coupling, and then the Boltzmann equation, whose result our own script scales to the converged plasma energy", "program": "dft", "known_error": "In our tests on 16 heavy metals it gave 0.6 to 1.3 times the measured resistivities, and typically 0.85 times."}, "notes": ["The mesh of phonons stands for a supercell 15 Å wide. The electrons' smearing of 0.4 eV, with which the phonons were calculated, can hide a weak charge-density wave. For the sums over the Fermi surface, the phonons and their coupling were interpolated onto a much denser mesh.", "The resistivity that is given without an axis is the inverse of the conductivity's mean over directions, the mean free path is a mean too, and the plasma energy a root mean square.", "In our tests on 19 superconductors, which were without spin–orbit coupling, λ in PBEsol missed the value inferred from experiment by a factor of 1.4 on average.", "It's in PBEsol since we don't run r²SCAN's linear response with spin–orbit coupling."], "caution": "Some of these results are doubtful; see the notes after them.", "structure": {"cell": {"a": 3.224, "c": 5.165}, "sites": [["Hf", "2d", "1/3", "2/3", 0.2477], ["N", "1a", 0, 0, 0]], "relaxed_in": "r²SCAN", "starting_structure": "a calculated one from the Alexandria database"}, "values": {"resistivity_300K_microohm_cm": 43, "resistivity_by_axis_300K_microohm_cm": {"a": 46, "c": 38}, "resistivity_rise_300K_percent_per_K": 0.39, "resistivity_77K_microohm_cm": 6.3, "resistivity_of_8nm_wire_along_best_of_three_axes_300K_microohm_cm": 47, "current_weighted_mean_free_path_300K_nm": 2.8, "drude_lifetime_300K_fs": 6.6, "electronic_thermal_conductivity_by_wiedemann_franz_300K_W_per_m_K": 17, "plasma_energy_eV": 4.2, "plasma_energy_by_axis_eV": {"a": 4.0, "c": 4.5}, "root_mean_square_fermi_speed_1e6_m_per_s": 0.33, "states_of_both_spins_at_fermi_level_per_eV_per_atom": 0.91, "electron_phonon_coupling_lambda": 0.62, "transport_electron_phonon_coupling": 0.69, "phonon_energy_below_which_half_of_the_transport_coupling_lies_meV": 16, "phonon_energy_below_which_half_of_the_resistivity_at_77K_lies_meV": 14}, "ground_state": {"method": "r²SCAN", "program": "dft", "energy_above_hull_meV_per_atom": 0, "magnetic_order": "none"}, "notes_on_the_results": {"notes": ["The values aren't for the structure given, but for the one to which it relaxes again in PBEsol without spin–orbit coupling, where its volume is 1.8% smaller.", "The density of states is averaged over much less than 0.1 eV, and a mean over that range differs from it.", "In μΩ cm, the resistivity is 1207 times the transport coupling, λ_tr, over the square of the plasma energy in eV, times 0.90 for how fully 300 K excites the phonons, and times 0.98 for the rest: the current favours the states that scatter least, and the bands change within kT of the Fermi level. The rise with temperature and the value at 77 K are by Ziman's formula, which at 77 K lay 10 to 80% above the full Boltzmann equation in our tests.", "The mean free path is so short that a real crystal's resistivity would begin to saturate, below the value given. The wire is a square one along c, the best of three directions at right angles, whose walls scatter every electron diffusely. Wires in other directions may differ: in our two tests on cubic metals, they gave up to 7% more in NiAl, and about twice as much in ReO₃.", "The mean free path isn't scaled to the converged plasma energy, and its convergence with the mesh for the Fermi surface wasn't checked. With an eighth of the points on the mesh for the Fermi surface, the resistivity comes out 1% lower, and the wire's differs by 1%. The full mesh's density of states is within 3% of the converged one. There were 2 runs, in which the phonons' mesh, the k-points and the Fermi surface's mesh stood for supercells of the following widths. At 12, 37 and 98 Å, some phonons came out imaginary between the calculated wavevectors, and λ was 0.63. The run at 15, 31 and 92 Å gave this result. Since another run had very soft or imaginary phonons, the crystal may be nearly unstable, and the result is rougher than usual. At q = (0, 0, 0.5) and q = (0.5, 0, 0.5) in the reciprocal axes of the cell that is given, where a distortion would double the primitive cell, the phonons are merely interpolated, so an instability there could be missed."]}, "run_times": {"this_property": ["PBEsol single point (3 atoms, 240 k-points): 2 s on 4 vCPUs (AMD EPYC 9R45).", "PBEsol relaxation (3 atoms, 972 k-points, 6 steps): 7 s on 4 vCPUs (Intel Xeon 6975P-C).", "PBEsol relaxation (3 atoms, 5,616 k-points, 8 steps): 20 s on 16 vCPUs (AMD EPYC).", "PBEsol+SOC DFPT electron–phonon coupling with its ground state, Boltzmann resistivity and Eliashberg equations, 2 runs (3 atoms): 8.7 min (600 k-points, 75-point q-mesh, 16,200-point fine k- and q-mesh) and 3.6 h (972 k-points, 36-point q-mesh, 18,432-point fine k- and q-mesh) on 60 vCPUs (Intel Xeon).", "Together these used 223 vCPU-hours."]}}